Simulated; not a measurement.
{"formula": "Ce2IrPdGe4", "space_group": "Amm2", "property": "plasma frequency and Fermi velocity", "method": {"name": "r²SCAN", "program": "The DFT code and BoltzTraP2 26.3.1", "known_error": "In our tests on 28 metals, its plasma frequencies missed the measured ones by 13% in the median and were mostly too high, most of all in the magnets Fe and FeSn, at 1.7 and 2.6 times the measured."}, "notes": ["BoltzTraP2 interpolated the bands from 3652 irreducible k-points. The sums over the Fermi surface are at 300 K, without spin–orbit coupling, averaged over magnetic domains. The plasma frequency is Drude's, unscreened. All electrons are taken to have one mean free path λ, which isn't calculated. Correlations that make electrons heavier are left out.", "These are the figures of the magnetic order that is given, and can change much with that order.", "Where Ce's 4f states lie at the Fermi level, their correlation can make the real velocity and plasma frequency far lower.", "The remaining notes are on the crystal's structure and ground state.", "r²SCAN leaves the 4f electron of trivalent Ce at the Fermi level, which can make an insulator a metal. A partly filled 4f shell has several states in r²SCAN, and a calculation can end in one that is up to 0.1 eV per atom above the lowest.", "r²SCAN can give a metal moments that are too large, or that the real one lacks, and can choose the wrong order."], "caution": "The crystal's structure or ground state is in some doubt; see the notes after the results.", "structure": {"cell": {"a": 4.4, "b": 4.345, "c": 17.131}, "sites": [["Ce", "2a", 0, 0, 0], ["Ce", "2b", 0.5, 0, 0.2185], ["Ir", "2a", 0, 0, 0.7894], ["Pd", "2b", 0.5, 0, 0.4317], ["Ge", "2a", 0, 0, 0.3599], ["Ge", "2a", 0, 0, 0.6491], ["Ge", "2b", 0.5, 0, 0.5748], ["Ge", "2b", 0.5, 0, 0.8578]], "relaxed_in": "r²SCAN", "starting_structure": "a calculated one from the Open Quantum Materials Database"}, "values": {"plasma_frequency_eV": 2.96, "rms_fermi_velocity_1e5_m_per_s": 3.32, "resistivity_times_mean_free_path_1e-16_ohm_m2": 20.5, "lowest_plasma_frequency_eV": 1.81, "highest_plasma_frequency_eV": 3.69, "resistivity_times_mean_free_path_along_best_axis_1e-16_ohm_m2": 13.3, "resistivity_times_mean_free_path_along_worst_axis_1e-16_ohm_m2": 53.6}, "ground_state": {"method": "r²SCAN", "program": "dft", "energy_above_hull_meV_per_atom": 16, "magnetic_order": "antiferromagnetic", "kind_of_order_is_decided_in_this_method": false}, "notes_on_the_results": {"notes": ["The plasma frequency is 3.69 eV along a, 3.06 along b and 1.81 along c, with a root mean square of 2.96. On their own k-mesh, these sums have 0.62 states per eV and atom at the Fermi level.", "The resistivity times λ is 13.3 × 10⁻¹⁶ Ω m² along a, 19.0 along b and 53.6 along c, with a harmonic mean of 20.5.", "The remaining notes are on the crystal's structure and ground state.", "The magnetic order is undecided, since the states that were compared may fill their orbitals differently."]}, "run_times": {"this_property": ["r²SCAN single point with band energies, 19 runs (16 atoms, 294 k-points, spin-polarised): from 15 min (bands at 320 k-points) to 47 min (bands at 428 k-points) on 16 vCPUs, summing to 9.7 h.", "BoltzTraP2, band interpolation and Boltzmann transport, 4 runs (16 atoms): from 4 s (18 bands, 77 irreducible k-points) to 9 s (20 bands, 1,284 irreducible k-points) on 4 vCPUs (AMD EPYC), summing to 23 s.", "BoltzTraP2, band interpolation and Boltzmann transport (16 atoms, 20 bands, 3,652 irreducible k-points): 45 s on 32 vCPUs (AMD EPYC).", "r²SCAN single point with band energies, with its SCF unconverged, 2 runs (16 atoms, 294 k-points, spin-polarised): 24 min (bands at 320 k-points) and 25 min (bands at 428 k-points) on 16 vCPUs (Intel Xeon).", "Together these used 168 vCPU-hours."]}}